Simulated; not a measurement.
{"formula": "RbPb2Nb3O10", "space_group": "P4/mmm", "property": "relaxed structure and formation energy", "method": {"name": "r²SCAN", "program": "dft", "known_error": "On oxides and halides in our tests, it missed measured formation enthalpies by 0.07 eV per atom and volumes by 1% on average. Its competing phases and elements may have used any of our builds. Put on one zero, their energies agreed within 0.13 meV per atom in nine of ten, but about one magnetic run in fifty ended in another state."}, "notes": ["A learned potential took the relaxation's first steps, and DFT finished it. No distortion of lower symmetry was looked for, except any that an order of spins or orbitals brings, so the crystal may be unstable against one.", "The values with spin–orbit coupling rest on a further run, with no atom moved. All the others leave it out. In our tests on four compounds of Pb, formation energies lay 0.12 eV per atom below measured enthalpies on average without the coupling, and 0.03 below with it.", "The hull is built from a list of measured and predicted phases of these elements, in the same method. Most of those were relaxed by a learned potential and then loosely by DFT, which in a few left the potential's cell as it was.", "In our tests the cohesive energies of 22 transition metals missed by 0.4 eV per atom on average, and a compound carries its elements' errors in proportion.", "Without spin–orbit coupling, which lowers free atoms of Tl, Pb, Bi and Po, the cohesive energy is too high.", "A label such as Nb1 counts that element's sites, in the structure's order.", "The formation energy is relative to bcc Rb, fcc Pb, bcc Nb and O₂ molecules.", "Our list of phases has no other structure of this formula, so none was compared.", "The gap in r²SCAN is typically 20 to 30% too narrow, by our tests."], "values": {"formation_energy_eV_per_atom": -2.479, "energy_above_hull_meV_per_atom": 12, "cohesive_energy_eV_per_atom": 5.86, "band_gap_eV": 1.82, "gap_is_direct": false, "least_direct_gap_eV": 2.57, "density_g_per_cm3": 6.54, "volume_Å3_per_atom": 14.88, "magnetic_order": "none", "formation_energy_with_spin_orbit_eV_per_atom": -2.435, "band_gap_with_spin_orbit_eV": 1.82, "least_direct_gap_with_spin_orbit_eV": 2.57, "dimensions_of_bonding": 3, "is_polar": false, "nearest_neighbours_Å": {"Nb–O": 1.76, "Pb–O": 2.65, "Rb–O": 3.16}, "neighbours": {"Rb": "8 O at 3.16 Å [distorted RbO₈ cube]", "Pb": "12 O (4 at 2.65, 4 at 2.80 and 4 at 2.99 Å) [PbO₁₂ cuboctahedron]", "Nb1": "6 O (4 at 1.97 and 2 at 1.98 Å) [NbO₆ octahedron]", "Nb2": "6 O (1 at 1.76, 4 at 2.01 and 1 at 2.42 Å) [NbO₆ octahedron, uneven bonds, angles 79 to 101°]", "O1": "2 Nb at 1.97 Å (180° apart) and 4 Pb at 2.99 Å", "O2": "1 Nb at 1.76 Å and 4 Rb at 3.16 Å", "O3": "2 Nb at 1.98 and 2.42 Å (180° apart) and 4 Pb at 2.80 Å", "O4": "2 Nb at 2.01 Å (158° apart) and 2 Pb at 2.65 Å"}, "shortest_distances_of_other_pairs_Å": {"Pb–Nb": 3.52, "Rb–Rb": 3.95, "Pb–Pb": 3.95, "Nb–Nb": 3.95}, "lowest_mixture_of_other_formulas": [{"formula": "Pb3Nb4O13", "space_group": "Pmma", "share_of_atoms": 0.385, "formation_energy_eV_per_atom": -2.487, "structure_is_from": "the Materials Project"}, {"formula": "RbNbO3", "space_group": "P-1", "share_of_atoms": 0.312, "formation_energy_eV_per_atom": -2.728, "structure_is_from": "the Materials Project"}, {"formula": "Pb14Nb10O39", "space_group": "Amm2", "share_of_atoms": 0.303, "formation_energy_eV_per_atom": -2.252, "structure_is_from": "the Materials Project"}], "energy_above_that_mixture_meV_per_atom": 12}, "measured": ["Measured: band gap 2.6 eV."], "structure": {"cell": {"a": 3.947, "c": 15.285}, "sites": [["Rb", "1a", 0, 0, 0], ["Pb", "2g", 0, 0, 0.353], ["Nb", "1d", 0.5, 0.5, 0.5], ["Nb", "2h", 0.5, 0.5, 0.2124], ["O", "2e", 0, 0.5, 0.5], ["O", "2h", 0.5, 0.5, 0.0973], ["O", "2h", 0.5, 0.5, 0.3706], ["O", "4i", 0, 0.5, 0.2375]], "relaxed_in": "r²SCAN", "before_relaxation": {"source": "a calculated one, made by putting other elements into a structure from the Materials Project or the Crystallography Open Database and relaxing it with the learned potential PET-OMat", "space_group": "P4/mmm", "cell": {"a": 3.999, "c": 15.562}, "sites": [["Rb", "1a", 0, 0, 0], ["Pb", "2g", 0, 0, 0.354], ["Nb", "1d", 0.5, 0.5, 0.5], ["Nb", "2h", 0.5, 0.5, 0.2142], ["O", "2e", 0, 0.5, 0.5], ["O", "2h", 0.5, 0.5, 0.0987], ["O", "2h", 0.5, 0.5, 0.3706], ["O", "4i", 0, 0.5, 0.2386]]}}, "notes_on_the_results": {"notes": ["Through its 12 O, Pb shares faces with 5 Pb and 8 Nb, and corners with 8 Pb. Through its 6 O, Nb1 shares faces with 8 Pb, and corners with 6 Nb (Nb–O–Nb 180°). Through its 6 O, Nb2 shares faces with 4 Pb, and corners with 5 Nb (Nb–O–Nb 158 to 180°). That count leaves out Rb.", "No moments survive from a start with parallel spins.", "The band gap is indirect, from R to Γ. The least direct gap lies at Γ."]}, "run_times": {"relaxation_and_ground_state": ["The learned potential PET-MAD, first guess at the structure, which DFT may not use (16 atoms): 11 s on 4 vCPUs (AMD EPYC).", "r²SCAN single point, 3 runs (16 atoms): from 8 s (32 k-points) to 22 s (36 k-points, spin-polarised) on 4 vCPUs (Intel Xeon), summing to 50 s.", "r²SCAN relaxation (16 atoms, 36 k-points, 6 steps): 18 s on 4 vCPUs (Intel Xeon).", "r²SCAN single point with band energies, 2 runs (16 atoms, 36 k-points): 16 s (bands at 41 k-points) and 16 s (bands at 7 k-points) on 4 vCPUs (Intel Xeon).", "r²SCAN+SOC single point with band energies (16 atoms, 32 k-points, bands at 10 k-points): 13 s on 16 vCPUs (Intel Xeon).", "Together these used 11 vCPU-minutes."]}}